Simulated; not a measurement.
{"series": "Ge on Ga in GaAs", "what_changes": "the dopant's concentration, and with it the shape of its ordered array", "about": "These values are gathered from the members' own records, and the series may have further members that aren't given here. A pair of members is compared in the methods that have both. The methods disagree on it if two put it in opposite orders, each by more than any stated margin, and it's otherwise too close to tell if one is within that margin. Signs are counted likewise. A percentage is null where the mean size is within the margin. Agreement between methods doesn't show that they're right.", "quantities": [{"quantity": "free electrons for each dopant, with holes negative", "methods_and_checks": ["Plane-wave PAW calculations in VASP 6.6.1 (our patched build) of ordered supercells with the undoped lattice, on r²SCAN's structures (with rVV10 in a layered host), with no spin–orbit coupling. Our own script unfolds their bands onto the host's."], "members": [{"member": "1.56% of the Ga sites (3.4×10²⁰ cm⁻³)", "note": "In r²SCAN, TASK and LAK its effect on the Fermi level is uncertain. In TASK and LAK a band edge isn't well defined.", "r²SCAN": 1.0, "TASK": 1.0, "LAK": 1.0}, {"member": "3.12% of the Ga sites (6.9×10²⁰ cm⁻³)", "note": "In TASK its carriers are neither clearly free nor clearly bound. In TASK and LAK a band edge isn't well defined.", "HSE06": 1.0, "r²SCAN": 1.0, "LAK": 1.0}, {"member": "3.7% of the Ga sites (8.1×10²⁰ cm⁻³)", "note": "In r²SCAN, TASK and LAK its carriers are neither clearly free nor clearly bound. In HSE06, r²SCAN, TASK and LAK a band edge isn't well defined.", "HSE06": 1.0}, {"member": "6.25% of the Ga sites (1.4×10²¹ cm⁻³)", "note": "In r²SCAN it mixes so much with the band that its mass is rough.", "HSE06": 1.0, "r²SCAN": 1.0, "TASK": 1.0, "LAK": 1.0}], "agreement": {"margin": 0.15, "all methods": {"on_each_member's_sign": {"agree": 3, "disagree": 0}, "on_each_pair's_order": {"agree": 0, "disagree": 0, "too_close_to_tell": 3}}, "LAK against r²SCAN": {"on_each_member's_sign": {"agree": 3, "disagree": 0}, "on_each_pair's_order": {"agree": 0, "disagree": 0, "too_close_to_tell": 3}, "mean_difference": 0.0, "mean_absolute_difference_as_percent_of_the_mean_size": 0.0, "mean_absolute_difference_in_changes_between_members_as_percent_of_their_mean_size": null}, "HSE06 against r²SCAN": {"on_each_member's_sign": {"agree": 2, "disagree": 0}, "on_each_pair's_order": {"agree": 0, "disagree": 0, "too_close_to_tell": 1}, "mean_difference": 0.0, "mean_absolute_difference_as_percent_of_the_mean_size": 0.0, "mean_absolute_difference_in_changes_between_members_as_percent_of_their_mean_size": null}, "TASK against r²SCAN": {"on_each_member's_sign": {"agree": 2, "disagree": 0}, "on_each_pair's_order": {"agree": 0, "disagree": 0, "too_close_to_tell": 1}, "mean_difference": 0.0, "mean_absolute_difference_as_percent_of_the_mean_size": 0.0, "mean_absolute_difference_in_changes_between_members_as_percent_of_their_mean_size": null}}}, {"quantity": "the change in the gap between the host's band edges, at the undoped lattice, in eV", "methods_and_checks": ["Plane-wave PAW calculations in VASP 6.6.1 (our patched build) of ordered supercells with the undoped lattice, on r²SCAN's structures (with rVV10 in a layered host), with no spin–orbit coupling. Our own script unfolds their bands onto the host's. None of these functionals has the carriers' dynamical screening, which narrows a real doped crystal's gap, and only the hybrid has part of their exchange. The gap's narrowing by carriers missed our check: for Si in β-Ga₂O₃ and Zn in GaAs, HSE06 gave only about 12% of that inferred from measurements, and the meta-GGAs about 5%. For 11 isovalent dopants in tetrahedral hosts and In₂O₃, HSE06's change of gap, with the lattice free, always had the measured sign, and a median error of 0.02 eV, or 18% (15 to 34% in the meta-GGAs). It missed our check on the differences between one host's dopants. The array's shape matters. For 147 dopants in two shapes of cell, scaled to one concentration, r²SCAN's change of gap differed by a median of 0.012 eV (28% of it), and for one in ten by over 0.04 eV, or more than its own size. The edges are the host's own, at Γ and at Γ, and each is the mean of any states that the dopant splits, at one k-point of the cell. Its own states, a split-off one or another valley may lie further into the gap."], "members": [{"member": "1.56% of the Ga sites (3.4×10²⁰ cm⁻³)", "note": "In r²SCAN, TASK and LAK its effect on the Fermi level is uncertain. In TASK and LAK a band edge isn't well defined.", "r²SCAN": -0.116}, {"member": "3.12% of the Ga sites (6.9×10²⁰ cm⁻³)", "note": "In TASK its carriers are neither clearly free nor clearly bound. In TASK and LAK a band edge isn't well defined.", "HSE06": -0.226, "r²SCAN": -0.17}, {"member": "3.7% of the Ga sites (8.1×10²⁰ cm⁻³)", "note": "In r²SCAN, TASK and LAK its carriers are neither clearly free nor clearly bound. In HSE06, r²SCAN, TASK and LAK a band edge isn't well defined."}, {"member": "6.25% of the Ga sites (1.4×10²¹ cm⁻³)", "note": "In r²SCAN it mixes so much with the band that its mass is rough.", "HSE06": -0.237, "r²SCAN": -0.186, "TASK": -0.27, "LAK": -0.235}], "agreement": {"margin": 0.01, "all methods": {"on_each_member's_sign": {"agree": 2, "disagree": 0}, "on_each_pair's_order": {"agree": 1, "disagree": 0}}, "HSE06 against r²SCAN": {"on_each_member's_sign": {"agree": 2, "disagree": 0}, "on_each_pair's_order": {"agree": 1, "disagree": 0}, "mean_difference": -0.0535, "mean_absolute_difference_as_percent_of_the_mean_size": 30.1, "mean_absolute_difference_in_changes_between_members_as_percent_of_their_mean_size": 31.3}}}, {"quantity": "the Fermi level's depth into the conduction band, in eV", "methods_and_checks": ["Plane-wave PAW calculations in VASP 6.6.1 (our patched build) of ordered supercells with the undoped lattice, on r²SCAN's structures (with rVV10 in a layered host), with no spin–orbit coupling. Our own script unfolds their bands onto the host's. The rise of the absorption edge, or of the Fermi level over the valence edge, missed our check: for 10 donors in oxides and GaN, HSE06's was always above the measured one, by a median of 0.24 eV, or 82%, and the meta-GGAs' by 0.23 to 0.29 eV. It had the right order in 39 of the 41 pairs of one lab's samples that differ by over 0.05 eV. Between two shapes of cell, for 120 donors and acceptors in r²SCAN, the dopant's effect on the Fermi level differed by a median of 0.006 eV (2% of its depth), and for one in ten by over 0.04 eV (9%). Its effect on the mass differed by under 4% of the mass for nine in ten."], "members": [{"member": "1.56% of the Ga sites (3.4×10²⁰ cm⁻³)", "note": "In r²SCAN, TASK and LAK its effect on the Fermi level is uncertain. In TASK and LAK a band edge isn't well defined.", "r²SCAN": 0.712}, {"member": "6.25% of the Ga sites (1.4×10²¹ cm⁻³)", "note": "In r²SCAN it mixes so much with the band that its mass is rough.", "r²SCAN": 0.775}]}, {"quantity": "the electrons' optical mass, in free electron masses", "methods_and_checks": ["Plane-wave PAW calculations in VASP 6.6.1 (our patched build) of ordered supercells with the undoped lattice, on r²SCAN's structures (with rVV10 in a layered host), with no spin–orbit coupling. Our own script unfolds their bands onto the host's. The masses missed our check against measured plasma energies: for 10 pairs of host and dopant, HSE06's median error was 32%, and the meta-GGAs' 19 to 34%. In HSE06, Mo in In₂O₃ got no mass, and counts as a miss. P in Ge was within 1%, Sn in In₂O₃ about 10% too light, C in GaAs 45% too heavy, and Nb in SrTiO₃ 65% too light. Two labs' masses for Al in ZnO themselves differ by a factor of 1.8. Between two shapes of cell, for 120 donors and acceptors in r²SCAN, the dopant's effect on the Fermi level differed by a median of 0.006 eV (2% of its depth), and for one in ten by over 0.04 eV (9%). Its effect on the mass differed by under 4% of the mass for nine in ten."], "members": [{"member": "1.56% of the Ga sites (3.4×10²⁰ cm⁻³)", "note": "In r²SCAN, TASK and LAK its effect on the Fermi level is uncertain. In TASK and LAK a band edge isn't well defined.", "r²SCAN": 0.177, "TASK": 0.194, "LAK": 0.191}, {"member": "6.25% of the Ga sites (1.4×10²¹ cm⁻³)", "note": "In r²SCAN it mixes so much with the band that its mass is rough.", "r²SCAN": 0.239}]}, {"quantity": "the electrons' optical mass over that of the undoped host's rigid bands with as many, less one, in %", "methods_and_checks": ["Plane-wave PAW calculations in VASP 6.6.1 (our patched build) of ordered supercells with the undoped lattice, on r²SCAN's structures (with rVV10 in a layered host), with no spin–orbit coupling. Our own script unfolds their bands onto the host's. Between two shapes of cell, for 120 donors and acceptors in r²SCAN, the dopant's effect on the Fermi level differed by a median of 0.006 eV (2% of its depth), and for one in ten by over 0.04 eV (9%). Its effect on the mass differed by under 4% of the mass for nine in ten."], "members": [{"member": "1.56% of the Ga sites (3.4×10²⁰ cm⁻³)", "note": "In r²SCAN, TASK and LAK its effect on the Fermi level is uncertain. In TASK and LAK a band edge isn't well defined.", "r²SCAN": 1.0, "TASK": 4.0, "LAK": 1.0}, {"member": "6.25% of the Ga sites (1.4×10²¹ cm⁻³)", "note": "In r²SCAN it mixes so much with the band that its mass is rough.", "r²SCAN": 3.0}]}, {"quantity": "the rise of the vertical absorption edge with electrons, at the undoped lattice, in eV", "methods_and_checks": ["Plane-wave PAW calculations in VASP 6.6.1 (our patched build) of ordered supercells with the undoped lattice, on r²SCAN's structures (with rVV10 in a layered host), with no spin–orbit coupling. Our own script unfolds their bands onto the host's. None of these functionals has the carriers' dynamical screening, which narrows a real doped crystal's gap, and only the hybrid has part of their exchange. The rise of the absorption edge, or of the Fermi level over the valence edge, missed our check: for 10 donors in oxides and GaN, HSE06's was always above the measured one, by a median of 0.24 eV, or 82%, and the meta-GGAs' by 0.23 to 0.29 eV. It had the right order in 39 of the 41 pairs of one lab's samples that differ by over 0.05 eV."], "members": [{"member": "1.56% of the Ga sites (3.4×10²⁰ cm⁻³)", "note": "In r²SCAN, TASK and LAK its effect on the Fermi level is uncertain. In TASK and LAK a band edge isn't well defined.", "r²SCAN": 0.622, "TASK": 0.615, "LAK": 0.474}, {"member": "6.25% of the Ga sites (1.4×10²¹ cm⁻³)", "note": "In r²SCAN it mixes so much with the band that its mass is rough.", "r²SCAN": 0.638}]}, {"quantity": "the change in the gap once the lattice is free, in eV", "methods_and_checks": ["Plane-wave PAW calculations in VASP 6.6.1 (our patched build) of ordered supercells with the undoped lattice, on r²SCAN's structures (with rVV10 in a layered host), with no spin–orbit coupling. Our own script unfolds their bands onto the host's. None of these functionals has the carriers' dynamical screening, which narrows a real doped crystal's gap, and only the hybrid has part of their exchange. The gap's narrowing by carriers missed our check: for Si in β-Ga₂O₃ and Zn in GaAs, HSE06 gave only about 12% of that inferred from measurements, and the meta-GGAs about 5%. For 11 isovalent dopants in tetrahedral hosts and In₂O₃, HSE06's change of gap, with the lattice free, always had the measured sign, and a median error of 0.02 eV, or 18% (15 to 34% in the meta-GGAs). It missed our check on the differences between one host's dopants. The array's shape matters. For 147 dopants in two shapes of cell, scaled to one concentration, r²SCAN's change of gap differed by a median of 0.012 eV (28% of it), and for one in ten by over 0.04 eV, or more than its own size. The edges are the host's own, at Γ and at Γ, and each is the mean of any states that the dopant splits, at one k-point of the cell. Its own states, a split-off one or another valley may lie further into the gap. To that is added the undoped host's change of gap, in r²SCAN, under the strain that would free the doped cell."], "members": [{"member": "3.12% of the Ga sites (6.9×10²⁰ cm⁻³)", "note": "In TASK its carriers are neither clearly free nor clearly bound. In TASK and LAK a band edge isn't well defined.", "HSE06": -0.273, "r²SCAN": -0.217}, {"member": "3.7% of the Ga sites (8.1×10²⁰ cm⁻³)", "note": "In r²SCAN, TASK and LAK its carriers are neither clearly free nor clearly bound. In HSE06, r²SCAN, TASK and LAK a band edge isn't well defined."}, {"member": "6.25% of the Ga sites (1.4×10²¹ cm⁻³)", "note": "In r²SCAN it mixes so much with the band that its mass is rough.", "HSE06": -0.326, "r²SCAN": -0.275, "TASK": -0.359, "LAK": -0.324}], "agreement": {"margin": 0.01, "all methods": {"on_each_member's_sign": {"agree": 2, "disagree": 0}, "on_each_pair's_order": {"agree": 1, "disagree": 0}}, "r²SCAN against HSE06": {"on_each_member's_sign": {"agree": 2, "disagree": 0}, "on_each_pair's_order": {"agree": 1, "disagree": 0}, "mean_difference": 0.0535, "mean_absolute_difference_as_percent_of_the_mean_size": 17.9, "mean_absolute_difference_in_changes_between_members_as_percent_of_their_mean_size": 9.4}}}, {"quantity": "the lattice's mean linear strain over the dopants' density, in Å³", "methods_and_checks": ["r²SCAN in VASP 6.6.1 (our patched build): the stress of an ordered supercell, relaxed at the undoped lattice, over the host's stiffness. Against measured lattices, for 17 dopants in Si, Ge, diamond, GaAs, GaSb and two oxides, the median error in the strain over the dopants' density was 0.25 Å³, or 9%, with every sign right, which passed our check. In those oxides, Nb's in SrTiO₃ was 1% too large, and Sn's in In₂O₃ 37% too small. It has no layered host. "], "members": [{"member": "3.12% of the Ga sites (6.9×10²⁰ cm⁻³)", "note": "In TASK its carriers are neither clearly free nor clearly bound. In TASK and LAK a band edge isn't well defined.", "r²SCAN": 2.83}, {"member": "3.7% of the Ga sites (8.1×10²⁰ cm⁻³)", "note": "In r²SCAN, TASK and LAK its carriers are neither clearly free nor clearly bound. In HSE06, r²SCAN, TASK and LAK a band edge isn't well defined.", "r²SCAN": 2.65}, {"member": "6.25% of the Ga sites (1.4×10²¹ cm⁻³)", "note": "In r²SCAN it mixes so much with the band that its mass is rough.", "r²SCAN": 2.7}]}]}